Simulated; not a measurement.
{"formula": "CsF", "space_group": "Fm-3m", "property": "the elastic constants, and the bulk, shear and Young's moduli", "method": {"name": "small strains, starting from the crystal as relaxed in RPBE", "program": "our DFT code", "run_in": "RPBE", "as_run": ["Our DFT code strained the relaxed crystal, in RPBE."], "in_general": "The cell is strained slightly along each independent direction, its atoms are relaxed, and the elastic constants are read from the stresses, in the ground state's own method and magnetic order. The moduli are Hill's means for a dense polycrystal at 0 K. They say how a perfect crystal gives at first, and nothing of when it yields or breaks. Our DFT code, VASP or ABINIT gives the forces and stresses, and our own scripts fit the constants to them. Outside our DFT code they also relax the atoms, and they correct VASP's stress for its cutoff."}, "notes": ["Our DFT code strained the relaxed crystal, in RPBE."], "values": {"bulk_modulus_in_GPa": 15, "shear_modulus_in_GPa": 8, "Young's_modulus_in_GPa": 20}, "structure": {"cell": {"a": 6.325}, "sites": [["Cs", "4a", 0, 0, 0], ["F", "4b", 0.5, 0.5, 0.5]], "relaxed_in": "RPBE", "starting_structure": "a measured one from the Crystallography Open Database"}, "notes_on_the_results": {"notes": ["Elastic constants in GPa (atoms relaxed under strains of about 1%): C₁₁ = 25.1, C₁₂ = 10.5, C₄₄ = 7.9.", "A polycrystal, by Hill's mean: bulk modulus 15.4 GPa, shear modulus 7.7 GPa, Young's modulus 19.7 GPa, Poisson's ratio 0.29."]}, "run_times": {"this_calculation": ["Our DFT code, RPBE relaxation in a fixed cell for the elastic constants, 2 runs (2 atoms, 7×7×7 k-mesh, 1 step): 2 s each on 4 vCPUs (Intel Xeon)."]}}